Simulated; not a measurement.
{"formula": "Mo3Se2S2", "space_group": "P1", "property": "band gap", "method": {"name": "HSE06, without phonons or spin–orbit coupling", "program": "dft", "known_error": "In our tests HSE06 left no gap in two magnets that are measured to have one of about 1 eV or more."}, "notes": ["The calculation keeps the crystal's symmetry, so it could miss a gap that needs orbitals or charges to order, or atoms to pair.", "Spin–orbit coupling, which is left out, can open a gap in a partly filled 4d or 5d shell.", "An atomic sphere holds only a third to three quarters of a 4d or 5d ion's spin."], "caution": "The crystal's structure or ground state is in some doubt; see the notes after the results.", "values": {"band_gap_eV": 0.0, "sizes_of_the_largest_moments_within_atomic_spheres_μB": {"Mo": 0.47}}, "structure": {"cell": {"a": 6.551, "b": 6.592, "c": 6.627, "alpha": 92.48, "beta": 92.67, "gamma": 92.75}, "sites": [["Mo", "1a", 0, 0, 0], ["Mo", "1a", 0.0531, 0.3858, 0.22], ["Mo", "1a", 0.2285, 0.0477, 0.3633], ["Mo", "1a", 0.6906, 0.1379, 0.182], ["Mo", "1a", 0.8511, 0.799, 0.3268], ["Mo", "1a", 0.9108, 0.1813, 0.5492], ["Se", "1a", 0.0739, 0.8444, 0.6502], ["Se", "1a", 0.2532, 0.3904, 0.5561], ["Se", "1a", 0.3339, 0.2194, 0.0289], ["Se", "1a", 0.6584, 0.7916, 0.9874], ["S", "1a", 0.1705, 0.7325, 0.1691], ["S", "1a", 0.5872, 0.9786, 0.4942], ["S", "1a", 0.7381, 0.4509, 0.3836], ["S", "1a", 0.8532, 0.3167, 0.9019]], "relaxed_in": "r²SCAN", "starting_structure": "a calculated one from the Alexandria database"}, "ground_state": {"method": "r²SCAN", "program": "dft", "energy_above_hull_meV_per_atom": 41, "band_gap_eV": 0.0, "magnetic_order": "antiferromagnetic", "kind_of_order_is_decided_in_this_method": false}, "notes_on_the_results": {"notes": ["The remaining notes are on the crystal's structure and ground state.", "The magnetic order is undecided, since the lowest states are too close to rank with confidence. DFT often gives a metal weak moments that the real one lacks, so this one's may not be real."]}, "run_times": {"this_property": ["HSE06 single point with band energies, 2 runs (28 atoms, 24 k-points, bands at 10 k-points, spin-polarised): 4.2 to 4.3 min each on 32 vCPUs (AMD EPYC).", "PBEsol+U single point, 6 runs (28 atoms, 6 k-points, spin-polarised): 15 to 33 s each on 4 vCPUs (AMD EPYC), summing to 2.4 min.", "PBEsol+U search for the lowest filling of the orbitals (28 atoms, 6 k-points, spin-polarised, light settings): 2.2 min on 4 vCPUs (AMD EPYC).", "PBEsol+U single point (28 atoms, 6 k-points, spin-polarised): 65 s on 4 vCPUs (AMD EPYC).", "Together these used 5.0 vCPU-hours."]}}